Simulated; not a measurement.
{"formula": "HfZr3Si4", "space_group": "Pm", "property": "Bader charges", "method": {"name": "r²SCAN, with Bader's analysis of the density", "program": "our DFT code", "known_error": "In our tests on over 100 crystals, our DFT code's and VASP's mean charges of an element differed by 0.01 e in the median, and by about 0.3 e at most, in perchlorates, where our DFT code's match a calculation with all the electrons."}, "notes": ["A Bader charge is not an oxidation state: in a salt it's usually smaller, and in an alloy it also counts how the atoms share the space.", "Our own script averages the atoms' charges, and gives any maximum of the density on a bond between two like atoms of a non-metal or metalloid to those atoms.", "Electrons between the atoms, as in an electride, count as an atom's unless the density has a maximum there.", "The values leave out spin–orbit coupling."], "values": {"mean_charges_e": {"Hf": 1.36, "Zr": 1.34, "Si": -1.35}, "mean_basin_volumes_Å3": {"Hf": 15.1, "Zr": 14.9, "Si": 20.0}}, "structure": {"cell": {"a": 5.295, "b": 3.787, "c": 6.972, "beta": 90.11}, "sites": [["Hf", "1a", 0, 0, 0], ["Zr", "1a", 0.2498, 0, 0.4996], ["Zr", "1b", 0.5007, 0.5, 0.8513], ["Zr", "1b", 0.7505, 0.5, 0.3501], ["Si", "1a", 0.5129, 0, 0.1317], ["Si", "1a", 0.7386, 0, 0.6333], ["Si", "1b", 0.0128, 0.5, 0.7199], ["Si", "1b", 0.2368, 0.5, 0.2164]], "relaxed_in": "r²SCAN", "starting_structure": "a calculated one from the Open Quantum Materials Database"}, "ground_state": {"method": "r²SCAN", "program": "our DFT code", "energy_above_hull_meV_per_atom": 1, "magnetic_order": "none"}, "run_times": {"this_property": ["Our DFT code, r²SCAN single point with Bader charges (8 atoms, 630 k-points): 15 s on 16 vCPUs (AMD EPYC)."]}}